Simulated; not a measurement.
{"film": "amorphous In–Hf–Zn oxide (In:Hf:Zn = 3:1:2)", "defect": "one added H", "series": "Added H atoms in amorphous In–Hf–Zn oxide (In:Hf:Zn = 3:1:2), from site to site", "method": "Plane-wave PAW DFT in our DFT code, at the one k-point (¼, ¼, ¼) and at the film's own fixed lattice. r²SCAN found the structures, with the middle of a smooth cutoff at 330 eV in the searches and then at 540 eV. HSE06, DD-PBE0 and HISS are single points at those structures, at 510 eV. DD-PBE0 has 1/ε∞ = 0.251 of exact exchange, by the film's calculated ε∞, and HISS is a double range-separated hybrid. An even number of electrons was relaxed without spin, and then tested for a lower magnetic state in r²SCAN, but in the hybrids only at saddles with a narrow gap. \"HSE06, relaxed\" is no single point, but has each structure converged again in HSE06. At each charge DFT relaxed starting structures about the site, and for a full shell that stayed there a learned potential proposed more. The lowest form at the site was taken, which needn't be the lowest in the cell. Where hops were searched, it then settled, step by step, into any lower minimum that it reaches with its electrons kept, either over less than 0.2 eV or, if that minimum is no hop away, by a way no higher than its lowest hop. Values are for the settled form unless they say otherwise. H was searched throughout one sphere, of radius 3.5 Å about an O, so its forms lie at different places. At +1 it's a hydroxyl. At −1 it was searched as H⁻ on metal, and separately as a hydroxyl beside two electrons that metals trap within 4.2 Å of the H, and a level takes the lower of those in each method unless it says otherwise. That second search mostly began by drawing two metals together as the O between them made way, or by making room for a lone pair on any Sn, Sb or Ge. It had no learned potential, hops or settling, so how fast its form arises is unknown, and charge 0 wasn't started from it. A hop moves an O or H by over 1.5 Å to another site, or changes what an H is bonded to. It keeps any trapped electrons at every minimum and saddle on its way, and in r²SCAN has a barrier back of at least 0.15 eV. Its barrier is r²SCAN's highest saddle over the start, with no zero-point energy or correction for images. Where it has several, those within 0.1 eV of that one were tested too, and some lower ones, as where its prefactor is large. Its rate adds the waiting time over any of them that lengthens the wait by a quarter or more in some method. An untested one may still be the slowest. A rate is along that one way, and counts no time in any minimum but the start. A hop's end may fall further. A single hop may be undone, so these aren't the activation energies of diffusion. Climbing-image nudged elastic bands (NEBs) ran towards the likeliest neighbouring minima. A saddle was sought at each hump, and any that converged was relaxed down both sides, until saddles, or NEBs with no hump, joined the two ends, or a few rounds had run. The lowest hops found are given, with each sort of end in turn. Rates are from harmonic transition-state theory with quantum modes and no thermal expansion, times Skodje and Truhlar's tunnelling factor for a parabolic barrier. A prefactor is one saddle's rate divided by exp(−barrier/kT), so it includes the zero-point energy, which the barrier leaves out. Every method's rate has r²SCAN's prefactor, in which any other mode within 15 cm⁻¹ of zero counts as 15. The modes are the whole cell's, at the lower cutoff. Structures and charges are r²SCAN's. A metal counts as bonded to O and to H within 2.65 and 2.45 Å for In, 2.75 and 2.45 Å for Hf and 2.5 and 2.25 Å for Zn. A bond to O is broken or made if it passes that by 0.15 Å on both sides. Coordinates are in Å from the O, the vacant site, the H or the middle of two H.", "film's_making": "The film is modelled by 6 cubic and periodic cells of 145 atoms, with no surface and no hydrogen of their own. They're fully oxidised (In at +3, Hf at +4, Zn at +2), so no cation dopes them, and they have no carriers. A learned potential cooled each from a melt, at 30 K/ps from 1,900 to 700 K, at no pressure. Its cations began mixed at random, and cells so small can't show whether they would separate. 1 more of this film's cells was dropped for beginning to crystallise. r²SCAN relaxed the cells to zero pressure, though a cube keeps a shear stress, mostly of 1 to 2 GPa, and aged them: it put a vacancy (neutral, and +2) or a proton at each O, or a hydride beside each metal atom, relaxed, undid that and relaxed again, and kept forms that were over 0.04 eV lower with no O–O or metal–metal bond. A wider search can still find lower ones. A sputtered or ALD film isn't made so, and its structure may differ.", "known_errors": "A random sample of defects was repeated, across some tens of amorphous oxides of In or Sn with various other cations. At the same structures, 55 r²SCAN barriers differed in VASP by 0.04 eV (root mean square; 5% of their mean). Against the RPA at the same structures, 227 barriers differed by 14% of their mean in r²SCAN, 8% in HSE06, 7% in DD-PBE0 and 18% in HISS (root mean squares). On average r²SCAN's were 7% lower, and HISS's 7% higher. The following tests are of the same methods in amorphous In–Ga–Zn oxides, and not in this film. At 34 sites r²SCAN's search was repeated with twice the effort and another seed. Of their 50 lowest barriers, 37 stayed within 0.05 eV. The rest moved by a median of 24%, and three several-fold, mostly as the defect began in another form. At the full cutoff and with opposite finite differences, 12 hops' r²SCAN prefactors moved by 0.08 of a decade (root mean square; 20%), but the harmonic approximation itself wasn't tested. Converged again in cells eight times as large, in r²SCAN at the lower cutoff, 61 barriers moved by 0.10 eV (root mean square; 12% of their mean), and most where the defect rearranges the film widely. Nine more had saddles whose filled level lay over r²SCAN's conduction edge or within 0.3 eV of it, and at least four of those ionised. Even with their electrons kept at the defect, the nine fell by 25% on average (17% in HSE06 at those structures), and two by over 75%. ", "lab_check": "Nothing that this method gives for defects in this film has been checked against measurements. Against six measured amorphous oxides with Sn or Mg, HSE06's gaps were on average 31% too narrow, and HISS's and DD-PBE0's 12 and 15% off (root mean squares). What follows is of the same method in oxides of In, Ga and Zn alone. We found no measurement of single hops in a film, or of H⁻'s, so only H⁺'s long-range diffusion was tested. For H⁺ in crystalline In₂O₃, HSE06's diffusivity at 450 °C was 6 times the measured one, within our bar of 30 times, but its activation energy was 44% (0.21 eV) too high, which misses our bar of 25%. In amorphous InGaZnO₄, HSE06's diffusivity (a geometric mean of eight cells) was off from four measured ones by a factor of 12 (from the logarithms' root mean square), within the bar of 30, being about 12 times too low at 100 °C and 19 times too high at 400. Its activation energy was 54% (0.44 eV) over the slope through those four, which misses the bar of 25%, and the other methods' were 46 to 68% over. The search was widened after the first comparison, in which HSE06 had a factor of 14 and 61%. The four are from one study, by way of a later paper's figure, of films rich in H whose ratio we took to be 1:1:1, and don't lie on one line: deuterium's slope up to 200 °C is 0.89 eV, and H's from 300 °C is 1.29. In crystalline ZnO, where we set no bar as measured slopes disagree, HSE06's diffusivity at 300 °C was about 85 times two measured ones, which traps may lower. Models of films' anneals and transistors' drift that were built on like calculations have missed their tests against measurements.", "cell": {"atoms": "In30 Hf10 Zn20 O85", "side_Å": 12.29, "film's_density_g/cm³": 7.16}, "site": "cell 3, site 108, an O that was chosen at random, apart from its cell's others", "charges": [{"charge": "+1", "start": {"hydrogen_is": "a hydroxyl", "hydrogen": [{"nearest_O_Å": 0.969, "next_O_Å": 2.61, "between_those_O_Å": 2.8, "nearest_O's_metals": "Zn at 2.01 Å (4 O), Zn at 2.02 Å (4 O), Zn at 2.09 Å (4 O)", "Bader_charge_e": 0.58}]}, "search": "13 relaxations at neighbouring places, 41 NEBs and 45 saddles", "hops": [{"hop": "the proton moves to another O", "saddles_on_the_way": 1, "H_moves_Å": [2.63], "film's_change": {"furthest_move": "In by 0.49 Å", "bonds_broken": "1 In–O and 1 Zn–O"}, "saddle": {"its_unstable_mode_moves_most": "H", "hydrogen": [{"nearest_O_Å": 1.226, "next_O_Å": 1.26, "between_those_O_Å": 2.38, "nearest_O's_metals": "Zn at 2.07 Å (4 O), In at 2.11 Å (5 O), In at 2.18 Å (6 O)", "Bader_charge_e": 0.6}], "atoms_within_3.5_Å_of_the_moving_H_xyz": "H 0.00 0.00 0.00; O 0.34 1.16 -0.22; O 0.35 -1.20 0.10; Zn 1.59 -0.25 -1.09; Zn 1.13 -0.73 1.93; In 0.88 2.17 1.63; O -0.01 0.52 2.87; Zn -2.71 1.00 0.74; O -2.44 -0.33 -1.75; O 2.49 0.79 1.53; O 0.91 -0.41 -2.92; In -0.95 -1.37 -2.65; Zn 0.33 -3.23 0.08; In 0.43 2.94 -1.34; O -2.19 2.39 -0.37", "imaginary_wavenumber_cm⁻¹": 1264}, "end": {"hydrogen_is": "a hydroxyl", "hydrogen": [{"nearest_O_Å": 1.006, "next_O_Å": 1.64, "between_those_O_Å": 2.59, "nearest_O's_metals": "Zn at 2.08 Å (4 O), In at 2.11 Å (5 O), In at 2.20 Å (6 O)", "Bader_charge_e": 0.62}]}, "end_over_the_start_eV": {"r²SCAN": 0.0, "HSE06": -0.04, "DD-PBE0": -0.04, "HISS": -0.07, "HSE06, relaxed": -0.03}, "barrier_eV": {"r²SCAN": 0.87, "HSE06": 0.91, "DD-PBE0": 0.91, "HISS": 1.02, "HSE06, relaxed": 0.91}, "barrier's_range_across_methods": {"eV": 0.15, "percent_of_their_mean": 16}, "zero-point_change_eV": -0.16, "rates": {"100 °C": {"prefactor_THz": 2700.0, "log10_of_the_rate_per_second": {"r²SCAN": 3.7, "HSE06": 3.2, "DD-PBE0": 3.1, "HISS": 1.7, "HSE06, relaxed": 3.1}, "range_in_decades": 2.0, "H's_rate_over_D's": 8.4}, "250 °C": {"prefactor_THz": 400.0, "log10_of_the_rate_per_second": {"r²SCAN": 6.2, "HSE06": 5.8, "DD-PBE0": 5.8, "HISS": 4.8, "HSE06, relaxed": 5.8}, "range_in_decades": 1.4, "H's_rate_over_D's": 3.8}, "400 °C": {"prefactor_THz": 170.0, "log10_of_the_rate_per_second": {"r²SCAN": 7.7, "HSE06": 7.4, "DD-PBE0": 7.4, "HISS": 6.6, "HSE06, relaxed": 7.4}, "range_in_decades": 1.1, "H's_rate_over_D's": 2.8}}}, {"hop": "the proton moves to another O", "saddles_on_the_way": 2, "H_moves_Å": [3.2], "film's_change": {"furthest_move": "Zn by 1.08 Å", "move_over_0.5_Å": "3 Zn, 4 O and 2 In", "bonds_broken": "3 In–O and 3 Zn–O", "bonds_made": "2 In–O and 4 Zn–O"}, "saddle": {"its_unstable_mode_moves_most": "H", "hydrogen": [{"nearest_O_Å": 1.158, "next_O_Å": 1.34, "between_those_O_Å": 2.49, "nearest_O's_metals": "Zn at 2.12 Å (4 O), In at 2.29 Å (6 O), Zn at 2.31 Å (4 O), In at 2.35 Å (5 O)", "Bader_charge_e": 0.61}], "atoms_within_3.5_Å_of_the_moving_H_xyz": "H 0.00 0.00 0.00; O 0.70 -0.31 -0.87; O -0.85 0.48 0.91; Zn -1.14 -1.64 -1.27; Zn 2.28 0.65 0.17; Zn -0.28 2.31 1.00; O -0.80 2.22 -1.06; Zn -1.04 -0.83 2.27; O 2.11 -0.53 1.69; In -2.52 1.04 -0.54; In 0.30 1.13 -2.60; O -2.67 -1.06 -0.39; O -0.07 -2.45 1.70; O 1.65 2.46 0.88; O -1.08 -0.59 -3.02; In 1.87 -2.09 -1.88", "imaginary_wavenumber_cm⁻¹": 676}, "end": {"hydrogen_is": "a hydroxyl", "hydrogen": [{"nearest_O_Å": 0.999, "next_O_Å": 1.78, "between_those_O_Å": 2.77, "nearest_O's_metals": "Zn at 2.09 Å (4 O), Zn at 2.11 Å (4 O), In at 2.28 Å (6 O)", "Bader_charge_e": 0.6}]}, "end_over_the_start_eV": {"r²SCAN": 0.74, "HSE06": 0.75, "DD-PBE0": 0.75, "HISS": 0.79, "HSE06, relaxed": 0.76}, "barrier_eV": {"r²SCAN": 0.92, "HSE06": 0.95, "DD-PBE0": 0.95, "HISS": 0.97, "HSE06, relaxed": 0.96}, "barrier's_range_across_methods": {"eV": 0.05, "percent_of_their_mean": 5}, "zero-point_change_eV": -0.11, "other_saddles_that_slow_it": [{"over_r²SCAN's_highest_eV": {"r²SCAN": -0.14, "HSE06": -0.21, "DD-PBE0": -0.21, "HISS": -0.29}, "imaginary_wavenumber_cm⁻¹": 320, "zero-point_change_eV": 0.01, "prefactor_THz": {"100 °C": 2.1, "250 °C": 2.2, "400 °C": 2.3}}], "rates": {"100 °C": {"prefactor_THz": 140.0, "log10_of_the_rate_per_second": {"r²SCAN": 1.5, "HSE06": 1.3, "DD-PBE0": 1.3, "HISS": 1.0, "HSE06, relaxed": 1.2}, "range_in_decades": 0.4, "H's_rate_over_D's": 2.6}, "250 °C": {"prefactor_THz": 54.0, "log10_of_the_rate_per_second": {"r²SCAN": 4.6, "HSE06": 4.5, "DD-PBE0": 4.5, "HISS": 4.4, "HSE06, relaxed": 4.4}, "range_in_decades": 0.2, "H's_rate_over_D's": 1.9}, "400 °C": {"prefactor_THz": 31.0, "log10_of_the_rate_per_second": {"r²SCAN": 6.3, "HSE06": 6.3, "DD-PBE0": 6.2, "HISS": 6.2, "HSE06, relaxed": 6.2}, "range_in_decades": 0.1, "H's_rate_over_D's": 1.7}}, "notes": ["Its rates, and H's over D's (in r²SCAN), count the other saddle given too, while the barrier and the prefactor beside them are those of r²SCAN's highest alone. A height over it is from single points at both saddles, as the search left them, with spin tested only at a narrow gap. Relaxed HSE06 takes HSE06's."]}, {"hop": "the proton moves to another O", "saddles_on_the_way": 1, "H_moves_Å": [2.01], "film's_change": {"furthest_move": "Zn by 0.90 Å", "move_over_0.5_Å": "1 Zn", "bonds_broken": "1 In–O and 1 Zn–O"}, "saddle": {"its_unstable_mode_moves_most": "H", "hydrogen": [{"nearest_O_Å": 1.166, "next_O_Å": 1.31, "between_those_O_Å": 2.44, "nearest_O's_metals": "Zn at 1.90 Å (3 O), Zn at 2.01 Å (4 O), Zn at 2.09 Å (4 O)", "Bader_charge_e": 0.61}], "atoms_within_3.5_Å_of_the_moving_H_xyz": "H 0.00 0.00 0.00; O 0.68 0.58 -0.75; O -0.49 -0.96 0.74; Zn 0.94 -1.22 -1.31; Zn 1.42 1.51 0.97; Zn -2.33 -0.33 0.88; O 2.25 -0.13 1.48; In 0.87 -1.55 2.27; Zn 1.47 2.01 -1.92; O -0.38 -1.18 -2.93; O 0.17 2.72 1.85; O -2.77 -1.83 -0.39; O -3.00 1.52 0.65", "imaginary_wavenumber_cm⁻¹": 929}, "end": {"hydrogen_is": "a hydroxyl", "hydrogen": [{"nearest_O_Å": 0.985, "next_O_Å": 1.85, "between_those_O_Å": 2.83, "nearest_O's_metals": "Zn at 1.97 Å (4 O), In at 2.16 Å (5 O), In at 2.52 Å (6 O)", "Bader_charge_e": 0.6}]}, "end_over_the_start_eV": {"r²SCAN": 0.57, "HSE06": 0.56, "DD-PBE0": 0.56, "HISS": 0.52, "HSE06, relaxed": 0.57}, "barrier_eV": {"r²SCAN": 0.94, "HSE06": 0.96, "DD-PBE0": 0.97, "HISS": 1.02, "HSE06, relaxed": 0.97}, "barrier's_range_across_methods": {"eV": 0.08, "percent_of_their_mean": 8}, "zero-point_change_eV": -0.13, "rates": {"100 °C": {"prefactor_THz": 830.0, "log10_of_the_rate_per_second": {"r²SCAN": 2.2, "HSE06": 1.9, "DD-PBE0": 1.8, "HISS": 1.2, "HSE06, relaxed": 1.8}, "range_in_decades": 1.0, "H's_rate_over_D's": 5.3}, "250 °C": {"prefactor_THz": 210.0, "log10_of_the_rate_per_second": {"r²SCAN": 5.3, "HSE06": 5.0, "DD-PBE0": 5.0, "HISS": 4.6, "HSE06, relaxed": 5.0}, "range_in_decades": 0.7, "H's_rate_over_D's": 3.2}, "400 °C": {"prefactor_THz": 110.0, "log10_of_the_rate_per_second": {"r²SCAN": 7.0, "HSE06": 6.8, "DD-PBE0": 6.8, "HISS": 6.4, "HSE06, relaxed": 6.8}, "range_in_decades": 0.6, "H's_rate_over_D's": 2.5}}}]}, {"charge": "−1", "start": {"hydrogen_is": "H on metal", "hydrogen": [{"nearest_O_Å": 2.527, "its_metals": "Zn at 1.62 Å (2 O), Zn at 1.68 Å (3 O)", "Bader_charge_e": -0.39}]}, "search": "60 relaxations at neighbouring places, 17 NEBs and 26 saddles, after pooling with another search in this cell", "ionising": "It can give electrons to the conduction band, as it becomes a hydroxyl. In r²SCAN the lowest such way found has its top 1.34 eV over the start. That is only an upper bound, and has no rate, since the band lies well over its true edge at this k-point.", "hops": [{"hop": "from H on metal to a hydroxyl", "saddles_on_the_way": 5, "H_moves_Å": [2.19], "film's_change": {"furthest_move": "Zn by 1.45 Å", "move_over_0.5_Å": "3 Zn and 3 O", "bonds_broken": "3 In–O and 4 Zn–O", "bonds_made": "3 In–O and 4 Zn–O"}, "saddle": {"its_unstable_mode_moves_most": "H", "hydrogen": [{"nearest_O_Å": 1.448, "next_O_Å": 2.77, "between_those_O_Å": 3.55, "nearest_O's_metals": "Zn at 1.95 Å (4 O), Zn at 1.97 Å (4 O), Zn at 2.02 Å (4 O)", "its_metals": "Zn at 1.81 Å (3 O), Zn at 1.84 Å (3 O)", "Bader_charge_e": -0.04}], "atoms_within_3.5_Å_of_the_moving_H_xyz": "H 0.00 0.00 0.00; O -1.05 0.51 0.86; Zn 1.15 -1.31 -0.49; Zn 1.06 1.25 -0.83; Zn 0.50 0.82 2.12; O -1.02 -1.74 -1.90; Zn -1.81 2.16 0.15; O 0.12 2.83 -0.14; O 1.51 -0.80 2.37; In -1.33 0.19 -2.60; Zn -2.48 -0.66 1.52; O 0.48 1.25 -2.79; O -2.70 1.34 -1.56; O 2.03 2.20 1.71; O 2.96 1.63 -0.92", "imaginary_wavenumber_cm⁻¹": 1124}, "end": {"hydrogen_is": "a hydroxyl", "hydrogen": [{"nearest_O_Å": 0.977, "next_O_Å": 2.78, "between_those_O_Å": 3.66, "nearest_O's_metals": "Zn at 2.00 Å (4 O), Zn at 2.10 Å (5 O), Zn at 2.13 Å (4 O)", "Bader_charge_e": 0.53}], "trapped_electrons": {"of_the_highest_filled_level": "Zn with 2 O has 22% (and gains 0.64 e), Zn with 3 O has 17% (and gains 0.44 e)", "closest_of_those_metals": "Zn–Zn at 2.48 Å, against 3.59 in the perfect film"}}, "end_over_the_start_eV": {"r²SCAN": 0.39, "HSE06": 0.21, "DD-PBE0": 0.22, "HISS": 0.27, "HSE06, relaxed": 0.21}, "barrier_eV": {"r²SCAN": 1.13, "HSE06": 1.04, "DD-PBE0": 1.05, "HISS": 1.11, "HSE06, relaxed": 1.04}, "barrier's_range_across_methods": {"eV": 0.09, "percent_of_their_mean": 8}, "zero-point_change_eV": -0.05, "rates": {"100 °C": {"prefactor_THz": 24.0, "log10_of_the_rate_per_second": {"r²SCAN": -1.8, "HSE06": -0.7, "DD-PBE0": -0.9, "HISS": -1.5, "HSE06, relaxed": -0.7}, "range_in_decades": 1.2, "H's_rate_over_D's": 3.7}, "250 °C": {"prefactor_THz": 10.0, "log10_of_the_rate_per_second": {"r²SCAN": 2.1, "HSE06": 3.0, "DD-PBE0": 2.8, "HISS": 2.4, "HSE06, relaxed": 3.0}, "range_in_decades": 0.8, "H's_rate_over_D's": 2.3}, "400 °C": {"prefactor_THz": 7.0, "log10_of_the_rate_per_second": {"r²SCAN": 4.4, "HSE06": 5.0, "DD-PBE0": 5.0, "HISS": 4.6, "HSE06, relaxed": 5.1}, "range_in_decades": 0.7, "H's_rate_over_D's": 1.9}}}], "notes": ["The search ended while the defect was still finding lower forms, so few of this one's hops were tried."]}], "note_on_the_runs": "A run of rough relaxations has up to four, with the time of all and the steps of the longest.", "run_times": ["rough r²SCAN relaxations of a search, in our DFT code, 22 runs (146 atoms): 112 to 1,581 s each on 4 vCPUs (AMD EPYC, AMD EPYC 9755, Intel Xeon).", "rough r²SCAN bands, with their saddles and descents, in our DFT code, 58 runs (146 atoms): 174 to 5,755 s each on 4 vCPUs (AMD EPYC, AMD EPYC 9755, Intel Xeon).", "r²SCAN saddle search and single point, in our DFT code, 6 runs (146 atoms): 274 to 532 s each on 8 vCPUs (AMD EPYC, AMD EPYC 9755).", "single points in HSE06, DD-PBE0, HISS, with the search for lower states, in our DFT code, 6 runs (146 atoms): 800 to 1,122 s each on 16 vCPUs (AMD EPYC, Intel Xeon).", "HSE06 saddle search and single point, in our DFT code, 3 runs (146 atoms): 728 to 845 s each on 16 vCPUs (AMD EPYC).", "r²SCAN relaxation and single point, in our DFT code, 4 runs (146 atoms): 274 to 640 s each on 8 vCPUs (AMD EPYC, Intel Xeon).", "HSE06 relaxation and single point, in our DFT code, 3 runs (146 atoms): 442 to 1,174 s each on 16 vCPUs (AMD EPYC, Intel Xeon).", "the whole cell's rough r²SCAN force constants, by finite differences, in our DFT code, 7 runs (146 atoms): 139 to 194 s each on one H100.", "single points in HSE06, DD-PBE0, HISS, with the search for lower states, in our DFT code, 2 runs (146 atoms): 42 to 45 s each on one H100.", "HSE06 relaxation and single point, in our DFT code (146 atoms): 28 s on one H100.", "a rough r²SCAN saddle and its descents, in our DFT code, 3 runs (146 atoms): 399 to 447 s each on 4 vCPUs (AMD EPYC).", "HSE06 saddle search and single point, in our DFT code (146 atoms): 32 s on one H100.", "single points in r²SCAN, HSE06, DD-PBE0, HISS, with the search for lower states, in our DFT code, 2 runs (146 atoms): 56 to 68 s each on one H100."]}